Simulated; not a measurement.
{"molecule": "SbEt", "what": "The cross section and rate for the ionisation of ethylantimony by electrons, with its polarisability, in the gas", "formula": "C2H5Sb", "ligands": {"Et": "ethyl"}, "about": "Each species is calculated as one molecule in vacuum, in its lowest form found. Molecules are chosen to fill series, and some have never been made.", "series": ["The ions of MEt, in the gas", "The ions of SbX, in the gas", "The ions of SbEtₙ, in the gas"], "method": {"structure": "The lowest form found of the neutral, a triplet, from starts that the learned potential OrbMol-v2 proposed. It was relaxed in ωB97X-D3(BJ), in PySCF.", "cross_section": "The binary-encounter-Bethe (BEB) model of Kim and Rudd (Phys. Rev. A 50, 3954), a formula with no fitted constant, on the binding and kinetic energies of Hartree–Fock orbitals from PySCF 2.15.1. Those are in def2-TZVP. The level with the largest share (94%) of the orbital that ωB97X-D3(BJ)'s ion lacks is moved to ωB97M-V's vertical ionisation energy, as is any that lies above that, and the others keep Hartree–Fock's energies, which are often too deep. The rates depend strongly on those levels, so they're rougher than the peak. It's the total over all the ions that a collision gives, but leaves out excitation followed by autoionisation. Orbitals of like energies are listed together. Atoms beyond Ne have that basis uncontracted, and SBKJC core potentials, after Huo and Kim (Chem. Phys. Lett. 319, 576). Ionisation from those cores is left out.", "on_G₀W₀'s_levels": "The same sum, on ωB97X-D3(BJ)'s orbitals in that basis, with their binding energies from PySCF's G₀W₀ (density-fitted, by analytic continuation), and with no level moved. Each estimates a band of the photoelectron spectrum, without spin–orbit coupling, though beyond about 20 eV a real band often breaks up into satellites. Levels that DFT puts deeper than 40 eV only keep DFT's energies, and are marked so. A level's make-up is Löwdin's, in the free atoms' orbitals. Each spin has levels of its own, which only roughly stand for the ion's multiplets.", "dipole_and_polarisability": "ωB97M-V without its VV10 term, in PySCF, with all electrons in x2c-TZVPPall and diffuse functions. The polarisability is the electronic part alone, from the dipole in small static fields."}, "checks_against_measurements": ["On 13 measured peak cross sections of main-group molecules (etchants, CO2 and halides of Si, Ga, Ge and Sn), BEB on Hartree–Fock's levels is off by a mean of 1.54 Å² (20.6%), and it misses the limits that were set beforehand (20% in values, 50% in their differences, and 85% of those with the right sign). Its mean signed error is -9.8%, and its largest is 3.71 Å². Its differences between related molecules are 38% off, and 10 of the 11 that are clearly not zero have the right sign. On those 13, BEB on G₀W₀'s levels is off by 22.7%, and misses the limits too. On 7 more (alcohols, oxides of nitrogen and C2H2), which are too few to judge, the two are off by 12.5% and 20.6%, or 16.1% and 19.5% with a rough value for SiMe4.", "The rates, and the cross sections away from the peak, aren't checked.", "On 240 measured photoelectron bands up to 20 eV, of 50 small closed-shell molecules with no metal (matched in order), G₀W₀ is off by a mean of 0.24 eV (1.6%) and at most 1.0 eV, which passes the limit of 3% that was set beforehand. On 58 measured first bands of closed shells, many with heavy atoms, G₀W₀ is off by a mean of 0.15 eV (1.3%) and at most 0.5 eV, which passes the limit of 3% that was set beforehand. Radicals' aren't checked.", "On 16 measured polarisabilities (of hydrides, halides, three metallocenes and OsO4), ωB97M-V is off by a mean of 0.31 Å³ (3.6%), which passes the limit of 6% that was set beforehand, as do its trends. It had no case like this one, so this counts as unchecked."], "vertical_ionisation_energy_eV": {"ωB97M-V": 7.84, "PBE0-D3(BJ)": 7.92, "r²SCAN-D4": 8.03, "B2GP-PLYP-D3(BJ)": 7.85, "CCSD(T)": 7.91}, "Hartree–Fock_orbitals_[binding_eV,kinetic_eV,electrons]": [[8.5, 11.0, 2, "moved to the ionisation energy"], [9.6, 20.0, 1], [10.1, 21.6, 1], [13.6, 27.8, 2], [14.0, 28.0, 1], [14.2, 30.8, 1], [14.6, 23.7, 1], [15.5, 25.1, 1], [16.6, 18.7, 1], [16.6, 24.0, 2], [19.1, 13.1, 1], [23.0, 31.7, 2], [27.9, 33.8, 2], [305.5, 435.9, 4]], "BEB_cross_section_Å²": {"8 eV": 0.065, "10 eV": 0.935, "12 eV": 2.0, "15 eV": 3.43, "20 eV": 5.87, "30 eV": 8.93, "50 eV": 10.8, "70 eV": 10.8, "100 eV": 10.0, "200 eV": 7.45, "500 eV": 4.17, "1000 eV": 2.48}, "its_peak": {"eV": 58, "Å²": 10.9}, "BEB_rate_coefficient_for_Maxwellian_electrons_m³_per_s": {"kT = 2 eV": {"value": 1e-15, "with_the_methods'_highest_and_lowest_ionisation_energies": [9.2e-16, 1e-15]}, "kT = 3 eV": {"value": 5.5e-15, "with_the_methods'_highest_and_lowest_ionisation_energies": [5.1e-15, 5.5e-15]}, "kT = 5 eV": {"value": 2.5e-14, "with_the_methods'_highest_and_lowest_ionisation_energies": [2.4e-14, 2.5e-14]}, "kT = 10 eV": {"value": 9.9e-14, "with_the_methods'_highest_and_lowest_ionisation_energies": [9.6e-14, 9.9e-14]}}, "on_G₀W₀'s_levels": {"G₀W₀_levels_[binding_eV,kinetic_eV,electrons,make-up]": [[8.2, 11.3, 2, "96% Sb 5p"], [9.5, 22.0, 1, "39% C 2p, 37% Sb 5p"], [10.0, 22.8, 1, "43% C 2p, 37% Sb 5p"], [12.9, 28.3, 2, "52% C 2p, 46% H 1s"], [13.2, 31.0, 2, "70% C 2p, 23% H 1s"], [14.1, 24.6, 1, "52% C 2p, 23% H 1s"], [14.5, 25.5, 1, "59% C 2p, 27% H 1s"], [15.5, 24.3, 2, "64% C 2p, 30% H 1s"], [15.7, 15.2, 1, "48% Sb 5s, 41% C 2p"], [16.8, 14.3, 1, "63% Sb 5s, 25% C 2p"], [20.5, 31.8, 2, "37% C 2s, 33% H 1s"], [24.3, 34.4, 2, "60% C 2s, 29% H 1s"], [279.5, 435.5, 4, "99% C 1s", "DFT's"]], "BEB_cross_section_Å²": {"10 eV": 0.709, "12 eV": 1.73, "15 eV": 3.28, "20 eV": 5.99, "30 eV": 9.34, "50 eV": 11.4, "70 eV": 11.3, "100 eV": 10.5, "200 eV": 7.83, "500 eV": 4.37, "1000 eV": 2.6}, "its_peak": {"eV": 59, "Å²": 11.5}}, "in_ωB97M-V": {"dipole_moment_D": 0.93, "mean_polarisability_Å³": 10.7}, "atoms_in_ωB97X-D3(BJ)_Å": "Sb 0.000 0.000 0.000; C -1.139 0.833 -2.746; C 0.148 0.278 -2.135; H -1.984 0.162 -2.570; H -1.397 1.804 -2.314; H -1.041 0.966 -3.828; H 0.990 0.950 -2.322; H 0.405 -0.688 -2.576", "run_times": ["ωB97X-D3(BJ) relaxations of a neutral species, with its vibrations, and its single points in four functionals and with spin–orbit coupling, and its ions at that structure, its Hartree–Fock orbitals and its dipole in small fields, in PySCF (8 atoms): 438 s on 4 vCPUs (AMD EPYC).", "ωB97X-D3(BJ) single points of a neutral and its cation, with the neutral's Hartree–Fock orbitals and G0W0 levels, in PySCF (8 atoms): 30 s on 4 vCPUs (AMD EPYC)."]}